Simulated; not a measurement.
{"formula": "Bi3PS3", "space_group": "P2_1/m", "property": "large polarons", "method": {"name": "r²SCAN+rVV10, by Fröhlich's model and Feynman's solution of it, from the band masses, the Born charges and the vibrations at Γ, with the response to a field in r²SCAN", "program": "dft", "known_error": "In our tests on six simple semiconductors and halides, the electrons' coupling lay within 20% of the value that follows from measurements in five (listed by Devreese, arXiv:cond-mat/0004497) and was half of it in CuCl (whose measured phonon we took from memory), and holes, edges of d or f bands and compounds of Pb, Bi or Po weren't tested."}, "notes": ["The values leave out spin–orbit coupling.", "The remaining notes are on the crystal's structure and ground state.", "Without spin–orbit coupling, the gap in r²SCAN+rVV10 of a compound of Pb, Bi or Po can be far wider than the real one, as it is in PbTe and Bi₂Te₃.", "With spin–orbit coupling a gap in r²SCAN+rVV10 is usually too narrow, so it needn't be nearer the real one than the gap without."], "caution": "Some of these results are doubtful; see the notes after them.", "structure": {"cell": {"a": 8.073, "b": 4.076, "c": 11.437, "beta": 99.78}, "sites": [["Bi", "2e", 0.0944, 0.25, 0.3549], ["Bi", "2e", 0.2275, 0.25, 0.8982], ["Bi", "2e", 0.5968, 0.25, 0.3552], ["P", "2e", 0.1687, 0.25, 0.6498], ["S", "2e", 0.0255, 0.25, 0.1279], ["S", "2e", 0.5409, 0.25, 0.124], ["S", "2e", 0.6688, 0.25, 0.6258]], "relaxed_in": "r²SCAN+rVV10", "starting_structure": "a calculated one from the Alexandria database"}, "values": {"electron_frohlich_coupling": null, "electron_polaron_binding_meV": null, "electron_polaron_mass_m_e": null, "hole_frohlich_coupling": null, "hole_polaron_binding_meV": null, "hole_polaron_mass_m_e": null, "mean_longitudinal_polar_phonon_meV": null}, "ground_state": {"method": "r²SCAN+rVV10", "program": "dft", "energy_above_hull_meV_per_atom": 71, "magnetic_order": "none"}, "notes_on_the_results": {"notes": ["A vibration at Γ is imaginary, at 38i cm⁻¹, so the crystal would distort. That vibration's kinetic energy is 46% Bi, 37% S and 17% P. The model can't be solved with that vibration. ε∞, which doesn't depend on the vibrations, is 20.98.", "The remaining notes are on the crystal's structure and ground state.", "The crystal's relaxation moved far from the starting structure."]}, "run_times": {"this_property": ["r²SCAN+rVV10 finite-difference Γ-point phonons with their ground state, 2 runs (14 atoms): 5.8 min (100 k-points) and 18 min (432 k-points) on 16 vCPUs (Intel Xeon).", "r²SCAN DFPT permittivity and Born charges with their ground state (14 atoms, 100 k-points, 384-point k-mesh for the density and further k-points of its own for the field's response): 2.3 min on 16 vCPUs (Intel Xeon).", "r²SCAN+rVV10 single point with band energies, 4 runs (14 atoms, 60 k-points): from 4 s (bands at 8 k-points) to 30 s (bands at 197 k-points) on 16 vCPUs (Intel Xeon), summing to 61 s.", "r²SCAN+rVV10 single point with band energies, 2 runs (14 atoms, 60 k-points, bands at 1 k-point): 18 to 22 s each on 4 vCPUs (Intel Xeon).", "Together these used 7.2 vCPU-hours."]}}